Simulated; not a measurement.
{"formula": "Hf3RhAu2Al3", "space_group": "P-62m", "property": "relaxed structure and formation energy", "method": {"name": "r²SCAN", "program": "our DFT code", "known_error": "On alloys and other crystals with few anions or none in our tests, it missed measured formation enthalpies by 0.05 eV per atom and volumes by 1.5% on average. Its competing phases and elements may have used any of our builds. Put on one zero, their energies agreed within 0.13 meV per atom in nine of ten, but about one magnetic run in fifty ended in another state."}, "notes": ["A learned potential took the relaxation's first steps, and DFT finished it. No distortion of lower symmetry was looked for, except any that an order of spins or orbitals brings, so the crystal may be unstable against one.", "The values with spin–orbit coupling rest on a further run, with no atom moved. All the others leave it out. In our tests on six compounds, our DFT code and VASP differed by 0.01 eV per atom on average in the coupling's effect on the formation energy.", "The hull is built from a list of measured and predicted phases of these elements, in the same method. Most of those were relaxed by a learned potential and then loosely by DFT, which in a few left the potential's cell as it was.", "In our tests the cohesive energies of 22 transition metals missed by 0.4 eV per atom on average, and a compound carries its elements' errors in proportion.", "The states at the Fermi level are averaged over about 0.1 eV.", "The formation energy is relative to hcp Hf, fcc Rh, fcc Au and fcc Al.", "Our list of phases has no other structure of this formula, so none was compared."], "structure": {"cell": {"a": 6.694, "c": 4.101}, "sites": [["Hf", "3f", 0.4109, 0, 0], ["Rh", "1a", 0, 0, 0], ["Au", "2d", "1/3", "2/3", 0.5], ["Al", "3g", 0.7602, 0, 0.5]], "relaxed_in": "r²SCAN", "before_relaxation": {"source": "a calculated one from the Open Quantum Materials Database", "space_group": "P-62m", "cell": {"a": 6.731, "c": 4.119}, "sites": [["Hf", "3f", 0.4101, 0, 0], ["Rh", "1a", 0, 0, 0], ["Au", "2d", "1/3", "2/3", 0.5], ["Al", "3g", 0.76, 0, 0.5]]}}, "values": {"formation_energy_eV_per_atom": -0.776, "energy_above_hull_meV_per_atom": 0, "cohesive_energy_eV_per_atom": 5.46, "band_gap_eV": 0.0, "states_at_fermi_level_per_eV_per_atom": 0.4, "unenhanced_sommerfeld_coefficient_mJ_per_K2_per_mol_of_atoms": 0.93, "density_g_per_cm3": 11.62, "volume_Å3_per_atom": 17.68, "magnetic_order": "none", "formation_energy_with_spin_orbit_eV_per_atom": -0.811, "band_gap_with_spin_orbit_eV": 0.0, "states_at_fermi_level_with_spin_orbit_per_eV_per_atom": 0.41, "dimensions_of_bonding": 3, "is_polar": false, "nearest_neighbours_Å": {"Au–Al": 2.6, "Rh–Al": 2.6, "Hf–Rh": 2.75}, "neighbours": {"Hf": "1 Rh at 2.75 Å, 4 Au at 2.88 Å, 6 Al (2 at 3.11 and 4 at 3.15 Å) and 4 Hf at 3.50 Å", "Rh": "6 Al at 2.60 Å and 3 Hf at 2.75 Å", "Au": "3 Al at 2.60 Å and 6 Hf at 2.88 Å", "Al": "2 Au at 2.60 Å, 2 Rh at 2.60 Å, 2 Al at 2.78 Å and 6 Hf (2 at 3.11 and 4 at 3.15 Å)"}, "shortest_distances_of_other_pairs_Å": {"Au–Au": 3.87}, "lowest_mixture_of_other_formulas": [{"formula": "HfAuAl", "space_group": "P-62m", "share_of_atoms": 0.667, "formation_energy_eV_per_atom": -0.626, "structure_is_from": "our own calculations"}, {"formula": "HfRhAl", "space_group": "Pnma", "share_of_atoms": 0.333, "formation_energy_eV_per_atom": -0.913, "structure_is_from": "our own calculations"}], "energy_above_that_mixture_meV_per_atom": -54}, "notes_on_the_results": {"notes": ["The relaxed crystal is itself among the listed phases, one from OQMD.", "No lower state came from starting with parallel spins."]}, "run_times": {"relaxation_and_ground_state": ["The learned potential PET-MAD, first guess at the structure, which DFT may not use (9 atoms): 12 s on 4 vCPUs (AMD EPYC).", "Our DFT code, r²SCAN single point, 5 runs (9 atoms): from 16 s (243 k-points, light settings) to 32 s (768 k-points) on 4 vCPUs (AMD EPYC), summing to 2.1 min.", "Our DFT code, r²SCAN relaxation (9 atoms, 324 k-points, 5 steps): 29 s on 4 vCPUs (AMD EPYC).", "Our DFT code, r²SCAN single point with band energies (9 atoms, 360 k-points, bands at 134 k-points): 12 s on 16 vCPUs (Intel Xeon).", "Our DFT code, r²SCAN single point with density of states (9 atoms, 175 k-points, 1,400-point k-mesh for the density of states): 28 s on 4 vCPUs (AMD EPYC).", "Our DFT code, r²SCAN+SOC single point with density of states (9 atoms, 175 k-points, 1,400-point k-mesh for the density of states): 35 s on 16 vCPUs (AMD EPYC).", "Together these used 25 vCPU-minutes."]}}